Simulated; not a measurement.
{"property": "energy of a planar fault", "host": "GaAs", "host_structure": "wurtzite", "fault": "inversion domain boundary of the type IDB* on (1 0 -1 0)", "series": ["The inversion domain boundary of the type IDB* on (1 0 -1 0) in wurtzite crystals", "Planar faults in wurtzite GaAs"], "definition": "The energy is the excess over the perfect crystal, for each unit of the fault's area. The two elements change places across the boundary, and one side is shifted by c/2, so that as built no like atoms bond.", "method": "r²SCAN, with plane waves and PAW, in a periodic cell of 72 atoms with no vacuum, and two boundaries in its 62 Å. The learned potential PET-MAD relaxed 4 shaken starts, and 4 in cells doubled in the plane. r²SCAN relaxed the ideal structure, the potential's lowest and a shake of the best, with the atoms and the cell's third vector free. No atom was added or removed. The plane waves faded out smoothly about a cutoff of 390 eV, with Gaussian smearing of 0.01 eV, and energies are taken to zero width. It was relaxed on 7×4×1 k-points, and its energy is on 12×7×1. The DFT code's search for lower electronic states ran on each final structure, and included magnetic ones. HSE06, PBEsol and LDA repeated it as single points on r²SCAN's structures, at 300, 300 and 300 eV. The structures were scaled by 0.998 for PBEsol and 0.989 for LDA, which brings the pure host to that functional's own volume. HSE06 took the coarser mesh, and its energies add r²SCAN's change from that to the finer one. TASK gave band edges alone. There is no spin–orbit coupling, and no vibration or temperature. Neighbours are listed out to 2.99 Å, or to 1.22 times the nearest one's distance if that is more.", "known_errors": "Boundaries of this sort haven't been checked against measurements. Cells half as long again moved 14 faults' energies by 1.2 mJ/m² (0.5%) on average, and at most by 9 (2.5%). A search with about three times the starts changed none of 19 boundaries drawn at random.", "fault_energy_mJ_per_m2": {"r2SCAN": 212, "HSE06": 207, "PBEsol": 198, "LDA": 216}, "agreement": "The methods agree on the sign. They span 18, or 9% of their mean size.", "band_edges": {"about": "These are one-electron levels of the repeated cell, with no exciton. Each shift is from the perfect crystal's edge, aligned by the atoms' potentials midway between faults, and a narrowing over the gap means that the bands overlap. r²SCAN looked for the edges at the crystal's valleys and along lines of the plane's zone, and the other functionals took its best k-points, which are in the cell's first two reciprocal vectors. A share is a level's within 4 Å of a fault's middle, where 22% of the atoms lie. A level that the fault binds weakly or repels depends on the faults' spacing. A shift away from the gap comes from the repetition, and a lone fault has none. Against 12 measured falls of an exciton's energy at stacking faults, HSE06's narrowing had a median error of 23% (0.03 eV). It was within 15% for six of seven faults in 4H-SiC and 78% too large for the (4,1) fault, and 31 to 52% too small in GaN, ZnO and GaAs. Other boundaries' levels weren't checked. Cells half as long again moved five narrowings by 0.02 eV (14%) on average, and more than doubled 3C-SiC's, which is polar.", "HSE06": {"perfect_gap_eV": 1.351, "narrowing_eV": -0.036, "last_filled_level": {"shift_eV": -0.011, "share_near_a_fault": 0.22, "k_in_the_plane": [0.0, 0.0]}, "first_empty_level": {"shift_eV": 0.024, "share_near_a_fault": 0.19, "k_in_the_plane": [0.0, 0.0]}}, "r2SCAN": {"perfect_gap_eV": 0.964, "narrowing_eV": -0.035, "last_filled_level": {"shift_eV": -0.011, "share_near_a_fault": 0.22, "k_in_the_plane": [0.0, 0.0]}, "first_empty_level": {"shift_eV": 0.024, "share_near_a_fault": 0.19, "k_in_the_plane": [0.0, 0.0]}}, "TASK": {"perfect_gap_eV": 1.676, "narrowing_eV": -0.004, "last_filled_level": {"shift_eV": -0.01, "share_near_a_fault": 0.22, "k_in_the_plane": [0.0, 0.0]}, "first_empty_level": {"shift_eV": -0.005, "share_near_a_fault": 0.22, "k_in_the_plane": [0.0, 0.0]}}, "agreement_on_the_narrowing": "A method is within 0.01 of zero, so the sign is unsure. They span 0.032, or 128% of their mean size."}, "at_the_fault_r2SCAN": {"energy_for_each_cell_of_the_plane_meV": 347.4, "area_of_that_cell_ang2": 26.32, "on_the_coarser_mesh_mJ_per_m2": 212, "expansion_along_the_normal_ang": 0.077, "nearest_inequivalent_atoms": [{"element": "Ga", "height_ang": -4.66, "neighbours_ang": "3 As at 2.451, 1 As at 2.462", "bader_charge_e": 0.78}, {"element": "As", "height_ang": -4.64, "neighbours_ang": "3 Ga at 2.453, 1 Ga at 2.462", "bader_charge_e": -0.77}, {"element": "As", "height_ang": -2.36, "neighbours_ang": "2 Ga at 2.436, 1 Ga at 2.443, 1 Ga at 2.452", "bader_charge_e": -0.78}, {"element": "Ga", "height_ang": -2.33, "neighbours_ang": "2 As at 2.436, 1 As at 2.443, 1 As at 2.456", "bader_charge_e": 0.79}, {"element": "Ga", "height_ang": -1.26, "neighbours_ang": "2 As at 2.436, 1 As at 2.462, 1 As at 2.477", "bader_charge_e": 0.78}, {"element": "As", "height_ang": -1.21, "neighbours_ang": "2 Ga at 2.436, 1 Ga at 2.462, 1 Ga at 2.477", "bader_charge_e": -0.79}]}, "starts_on_the_coarser_mesh_r2SCAN": [{"start": "the ideal structure", "atoms": 72, "energy_mJ_per_m2": 212, "sideways_move_from_the_ideal_ang": 0.14, "ended": "as the one given"}, {"start": "the potential's lowest", "atoms": 72, "energy_mJ_per_m2": 212, "sideways_move_from_the_ideal_ang": 0.15}, {"start": "a shake of the best", "atoms": 72, "energy_mJ_per_m2": 212, "sideways_move_from_the_ideal_ang": 0.15}], "perfect_crystal_r2SCAN": {"space_group": "P6_3mc (186)", "unstrained_cell_to_which_the_indices_refer": {"a_ang": 3.994, "b_ang": 3.994, "c_ang": 6.589, "alpha": 90.0, "beta": 90.0, "gamma": 120.0}, "bulk_modulus_at_fixed_shape_and_sites_GPa": 72, "unstrained_gap_eV": 0.96, "atoms": [{"element": "Ga", "neighbours_ang": "3 As at 2.451, 1 As at 2.463", "bader_charge_e": 0.78}, {"element": "As", "neighbours_ang": "3 Ga at 2.451, 1 Ga at 2.463", "bader_charge_e": -0.78}]}, "structure_r2SCAN": {"space_group": "Pnnm (58)", "cell_ang": [[3.994, 0.0, 0.0], [0.0, 6.589, 0.0], [0.0, 0.0, 62.421]], "atoms_ang": ["Ga 0.000 6.507 1.073", "As 0.000 4.044 1.071", "Ga 1.997 3.212 2.223", "As 1.997 0.749 2.227", "Ga 1.997 6.505 4.533", "As 1.997 4.042 4.529", "Ga 0.000 3.210 5.680", "As 0.000 0.747 5.687", "Ga 0.000 6.504 7.995", "As 0.000 4.041 7.986", "Ga 1.997 3.205 9.133", "As 1.997 0.743 9.152", "Ga 1.997 6.495 11.461", "As 1.997 4.052 11.434", "Ga 0.000 3.189 12.531", "As 0.000 0.728 12.588", "As 0.000 3.377 15.000", "Ga 0.000 0.916 15.058", "As 1.997 6.642 16.155", "Ga 1.997 4.199 16.128", "As 1.997 3.362 18.437", "Ga 1.997 0.900 18.455", "As 0.000 6.653 19.603", "Ga 0.000 4.190 19.594", "As 0.000 3.358 21.901", "Ga 0.000 0.895 21.909", "As 1.997 6.651 23.060", "Ga 1.997 4.188 23.056", "As 1.997 3.356 25.362", "Ga 1.997 0.893 25.366", "As 0.000 6.650 26.518", "Ga 0.000 4.187 26.515", "As 0.000 3.355 28.822", "Ga 0.000 0.892 28.824", "As 1.997 6.650 29.977", "Ga 1.997 4.187 29.975", "As 1.997 3.356 32.281", "Ga 1.997 0.893 32.284", "As 0.000 6.650 33.437", "Ga 0.000 4.187 33.433", "As 0.000 3.357 35.739", "Ga 0.000 0.894 35.743", "As 1.997 6.653 36.898", "Ga 1.997 4.190 36.890", "As 1.997 3.358 39.196", "Ga 1.997 0.895 39.205", "As 0.000 6.656 40.362", "Ga 0.000 4.195 40.344", "As 0.000 3.347 42.644", "Ga 0.000 0.904 42.671", "As 1.997 6.671 43.798", "Ga 1.997 4.210 43.741", "Ga 1.997 6.484 46.268", "As 1.997 4.022 46.211", "Ga 0.000 3.201 47.338", "As 0.000 0.758 47.365", "Ga 0.000 6.499 49.666", "As 0.000 4.038 49.647", "Ga 1.997 3.210 50.804", "As 1.997 0.746 50.813", "Ga 1.997 6.504 53.119", "As 1.997 4.041 53.111", "Ga 0.000 3.211 54.266", "As 0.000 0.748 54.270", "Ga 0.000 6.506 56.576", "As 0.000 4.043 56.572", "Ga 1.997 3.212 57.726", "As 1.997 0.749 57.728", "Ga 1.997 6.507 60.035", "As 1.997 4.044 60.032", "Ga 0.000 3.213 61.185", "As 0.000 0.750 61.188"]}, "run_times": ["r²SCAN relaxation of the perfect crystal, in the DFT code (4 atoms): 16 s on 8 vCPUs (AMD EPYC).", "a search of a boundary's structures on the learned potential PET-MAD (72 atoms): 55 s on 16 vCPUs (Intel Xeon).", "r²SCAN relaxation of a fault, with single points of it and of the perfect crystal, in the DFT code (72 atoms): 1,699 s on 16 vCPUs (Intel Xeon).", "HSE06 single points on r²SCAN's structures, in the DFT code (72 atoms): 35 s on one H100.", "PBEsol search for the perfect crystal's volume, in the DFT code (4 atoms): 12 s on 8 vCPUs (Intel Xeon).", "PBEsol single points on r²SCAN's structures, in the DFT code, 2 runs (72 atoms): 80 to 189 s each on 16 vCPUs (AMD EPYC, Intel Xeon).", "LDA search for the perfect crystal's volume, in the DFT code (4 atoms): 10 s on 8 vCPUs (Intel Xeon).", "LDA single points on r²SCAN's structures, in the DFT code, 2 runs (72 atoms): 175 to 278 s each on 16 vCPUs (Intel Xeon).", "TASK single points on r²SCAN's structures, in the DFT code, 2 runs (72 atoms): 667 to 840 s each on 16 vCPUs (AMD EPYC 9755)."]}